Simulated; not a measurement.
{"formula": "ErFe6Ge6", "space_group": "P6/mmm", "property": "electric field gradients and quadrupole couplings", "method": {"name": "r²SCAN", "program": "our DFT code", "known_error": "In our tests on 74 crystals, none a known magnet or with a U, 83 quadrupole couplings lay typically 10% from the measured ones, but small ones can be far off, and in four salts with nearly degenerate d orbitals Fe's Mössbauer splittings were mostly 1.6 to 3 times too large."}, "notes": ["The gradients are for atoms at rest. Vzz is the tensor's principal value of largest size. A coupling is the size of eQVzz/h, for the isotope's tabulated quadrupole moment Q (Stone, IAEA, INDC(NDS)-0833, 2021). A site's number counts its element's sites in the structure's order.", "The gradients are those of the magnetic state, whose order, uneven filling of the orbitals or slight distortion can give a site a gradient or an asymmetry that the structure's symmetry forbids. Where it makes a site's atoms differ, the largest is given. An NQR line leaves out the hyperfine field of that order, which would split it.", "In our tests on five metals of lanthanides with 4f in the core, each relaxed in both codes, our DFT code's and VASP's gradients at atoms other than the lanthanide and Pt differed by up to a quarter, and small ones and their asymmetries by more.", "Any hyperfine field from the 4f moments of Er is left out.", "The remaining notes are on the crystal's structure and ground state.", "Er is calculated as trivalent, with its 4f electrons held in the core, so their moment and levels are left out. Its PAW file is pslibrary's, regenerated with an added f projector that was set by agreement with VASP.", "r²SCAN can give a metal moments that are too large, or that the real one lacks, and can choose the wrong order."], "caution": "Some of these results are doubtful; see the notes after them.", "structure": {"cell": {"a": 5.111, "c": 8.145}, "sites": [["Er", "1a", 0, 0, 0], ["Fe", "6i", 0.5, 0, 0.25], ["Ge", "2c", "1/3", "2/3", 0], ["Ge", "2d", "1/3", "2/3", 0.5], ["Ge", "2e", 0, 0, 0.3454]], "relaxed_in": "r²SCAN", "starting_structure": "a calculated one from the Materials Project"}, "values": {"sites": {"Er": {"Vzz_1e21_V_per_m2": null}, "Fe": {"Vzz_1e21_V_per_m2": -2.95, "asymmetry": 0.94}, "Ge1": {"Vzz_1e21_V_per_m2": -9.42, "asymmetry": 0.0, "Vzz_axis": "along c", "isotope": "73Ge", "quadrupole_coupling_size_MHz": 44.6, "highest_NQR_line_MHz": 7.44}, "Ge2": {"Vzz_1e21_V_per_m2": -15.3, "asymmetry": 0.0, "Vzz_axis": "along c", "isotope": "73Ge", "quadrupole_coupling_size_MHz": 72.5, "highest_NQR_line_MHz": 12.1}, "Ge3": {"Vzz_1e21_V_per_m2": -5.7, "asymmetry": 0.0, "Vzz_axis": "along c (along its bonds to Er and Ge)", "isotope": "73Ge", "quadrupole_coupling_size_MHz": 27.0, "highest_NQR_line_MHz": 4.5}}}, "ground_state": {"method": "r²SCAN", "program": "our DFT code", "energy_above_hull_meV_per_atom": 0, "magnetic_order_without_4f_moments": "antiferromagnetic"}, "notes_on_the_results": {"notes": ["In 10²¹ V/m², Vzz comes out as −1.69 (asymmetry 0.00) at Er. That isn't given as a value, since the 4f electrons are frozen as a round shell, which leaves out their own gradient.", "By Löwdin's projections, Ge1's p orbital along the axis of Vzz holds 1.19 electrons, and the two across it 0.99 each on average; Ge2's p orbital along the axis of Vzz holds 1.19 electrons, and the two across it 0.87 each on average; Ge3's p orbital along the axis of Vzz holds 1.00 electrons, and the two across it 1.01 each on average. These counts move charge from anions to cations, so they compare only between sites with like neighbours, and to about 0.03 electron. In our tests such counts followed large changes of a gradient, but not always those of about 10%.", "At Fe, a coarser mesh of k-points may change the gradient by up to a quarter, or by 0.04 × 10²¹ V/m² where it is small.", "Where the asymmetry is near 1, Vzz's sign and axis say little."]}, "run_times": {"this_property": ["Our DFT code, r²SCAN single point with electric field gradients, 2 runs (13 atoms, spin-polarised): 57 s (600 k-points) and 72 s (1,352 k-points) on 16 vCPUs.", "Our DFT code, r²SCAN single point (13 atoms, 600 k-points, spin-polarised): 54 s on 16 vCPUs (AMD EPYC).", "Together these used 49 vCPU-minutes."]}}